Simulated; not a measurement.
{"formula": "Ca(OH)Cl", "space_group": "P3m1", "property": "effective masses", "method": {"name": "r²SCAN+rVV10 without spin–orbit coupling or phonons, as the bare bands' conductivity masses, averaged over each edge's carriers at 300 K", "program": "The DFT code and BoltzTraP2 26.3.1", "known_error": "In our tests against HSE06 with spin–orbit coupling, r²SCAN's mean masses were 8% off for the electrons of 12 semiconductors and 13% off for the holes of nine, which were mostly too light."}, "notes": ["A carrier's mass is the harmonic mean over directions.", "The distance to the next band is the least at one k-point, among the states within 0.1 eV of the edge.", "The remaining notes are on the crystal's structure and ground state.", "The gap in r²SCAN+rVV10 is typically 20 to 30% too narrow, by our tests."], "values": {"electron_mass_mₑ": 0.44, "electron_masses_by_direction_mₑ": {"in the ab plane": 0.44, "along c": 0.43}, "electron_density_of_states_mass_mₑ": 0.43, "effective_density_of_conduction_states_at_300_K_per_cm3": 7.1e+18, "conduction_bottom_at": "Γ", "distance_to_the_next_conduction_band_eV": 1.35, "hole_mass_mₑ": 1.9, "hole_masses_by_direction_mₑ": {"in the ab plane": 1.5, "along c": 3.8}, "hole_density_of_states_mass_mₑ": 3.9, "effective_density_of_valence_states_at_300_K_per_cm3": 1.9e+20, "valence_top_at": "Γ", "distance_to_the_next_valence_band_eV": 0.0}, "structure": {"cell": {"a": 3.79, "c": 5.103}, "sites": [["Ca", "1a", 0, 0, 0], ["O", "1b", "1/3", "2/3", 0.1501], ["H", "1b", "1/3", "2/3", 0.3398], ["Cl", "1c", "2/3", "1/3", 0.6538]], "relaxed_in": "r²SCAN+rVV10", "starting_structure": "a calculated one from the Alexandria database"}, "ground_state": {"method": "r²SCAN+rVV10", "program": "dft", "energy_above_hull_meV_per_atom": 24, "magnetic_order": "none"}, "notes_on_the_results": {"notes": ["Two bands meet at the valence top, to within 5 meV.", "The remaining notes are on the crystal's structure and ground state.", "The crystal lies 24 meV per atom above another structure of this formula, one from the Materials Project in space group P6_3mc."]}, "run_times": {"this_property": ["r²SCAN+rVV10 single point with band energies, 6 runs (4 atoms, 144 k-points): from 6 s (bands at 1 k-point) to 11 s (bands at 320 k-points) on 4 vCPUs (Intel Xeon), summing to 54 s.", "BoltzTraP2, band interpolation and Boltzmann transport (4 atoms, 3 bands, 618 irreducible k-points): 14 s on 4 vCPUs (AMD EPYC).", "Together these used 4.5 vCPU-minutes."]}}